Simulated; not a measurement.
{"material": "amorphous SiO₂/largely crystalline HfO₂ with an oxide layer of 75% B and 25% Ba", "family": "dipole layers between amorphous silica and largely crystalline hafnia", "design": {"dopant": "B", "codopant": "Ba", "share": 25}, "added_cations_1e14_per_cm2": {"B": 5.44, "Ba": 1.81}, "method": "Learned potentials made this structure. NEP89 quenched the two films, and PET-MAD relaxed them, and then, with every mass set to 25 u, melted the middle of the stack at 5000 K, held it at 3200 K for 4.5 ps, cooled it to 1400 K in 9 ps and then to 100 K, and relaxed it. r²SCAN at 500 eV (PAW, Γ point, dipole correction) then relaxed it for up to 12 steps, towards 0.12 eV/Å. Atoms tagged 0 stayed where the potentials put them, and those tagged 2 moved as one body. The undoped stacks' and crystalline oxides' values were calculated beforehand in the DFT code, with the same PAW files. A threshold shift is the vacuum step of a blank, which is the same stack with a layer of HfO₂, less this stack's.", "check_against_measurements": "This method missed its check: for six elements, differences between mean shifts were 0.32 V off, where 0.25 was allowed and predicting no change gives 0.44. That supports a large change's direction, and not its size. The other quantities are unchecked. No measured shift was compared for B. No measured shift was compared for Ba.", "limits": "There is no silicon channel, gate metal or fixed charge, and the layer was put at the interface by hand. The potentials have no explicit long-range electrostatics. PET-MAD's energies favour large dipoles more than r²SCAN's do, so it probably exaggerates differences between layers. The slab's free faces can set its gap. The melt's height is fixed by an assumed volume for each oxide, which the added thickness mostly repeats.", "note": "This is one small glass. Its step scatters from glass to glass by 0.6 to 1.2 V, depending on the layer, so only the mean of many is a prediction. A state's shares are as the DFT code divides it among the atoms, and another division would give other shares.", "zero_of_the_shifts": "The blank only adds HfO₂ to HfO₂, which should shift nothing, yet its vacuum step lies 0.26 ± 0.05 V from that of the stack with no layer, for an unknown cause. So the zero of these shifts is unsure by about that much, and those from the blank were mostly more negative than the measured ones.", "threshold_shift_of_all_cells_V": {"mean": -0.662, "standard_error": 0.083, "cells": 128, "mean_from_the_stack_with_no_layer": -0.397}, "r2SCAN": {"vacuum_step_hafnia_less_silica_eV": -0.536, "slab_gap_eV": 4.061, "highest_filled_state_shares": {"O": 0.94, "Si": 0.01, "Hf": 0.04, "B": 0.0, "Ba": 0.01}, "lowest_empty_state_shares": {"O": 0.41, "Si": 0.0, "Hf": 0.59, "B": 0.0, "Ba": 0.0}, "threshold_shift_V": -0.518, "largest_force_left_eV_per_angstrom": 1.122, "dopants": {"B": {"effective_coordination_number": 3.13, "oxygen_bond_angstrom": 1.392, "share_of_its_oxygens_on_Si": 0.27, "share_of_its_oxygens_on_Hf": 0.4}, "Ba": {"effective_coordination_number": 5.31, "oxygen_bond_angstrom": 2.702, "share_of_its_oxygens_on_Si": 0.31, "share_of_its_oxygens_on_Hf": 0.46}}, "Si_O_Si_bridges": 44, "oxygens_on_one_Si": 8, "O_O_bonds": 0}, "structure_from_the_learned_potentials": {"cell_angstrom": [10.5, 10.5, 29.0], "elements": "O Si O O O Si Si Si Si O O Si O O Si O O Si O O O Si O O O O O Si Si Si O O O O O Si O Si O Si O O O Si Si O O O Si Si O O Si O Si O O O O O O Si O O Si O O O O O O Si Hf O O Hf O Hf O Hf O O Hf O Hf O O O O O Hf Hf Hf O O Hf O O O Hf O Hf O Hf O O O O Hf Hf Hf Hf O Hf O O O Hf O O O O O Hf O Hf O O O O Hf O O O O Hf O O O O O Hf O O B O O O O O Ba Ba B O O O B B O B O O B", "tags": "0001011010000111101011011110001101000101110000011001111010000110010101112222112111222211111122212211222211112211122221122121221111122111212222111111111111111111111", "positions_angstrom": [[9.705, 2.914, 5.332], [5.353, 4.503, 6.743], [2.316, 9.972, 5.857], [6.092, 3.474, 10.589], [0.91, 6.389, 7.673], [9.076, 6.369, 12.176], [5.648, 9.025, 10.944], [0.956, 6.766, 6.073], [1.562, 7.107, 13.032], [6.154, 0.969, 7.938], [7.594, 1.298, 5.77], [10.492, 2.656, 8.482], [0.578, 3.699, 7.387], [6.844, 8.51, 10.002], [4.696, 2.68, 10.924], [1.764, 7.46, 9.976], [2.218, 10.018, 10.188], [9.18, 1.547, 6.109], [5.436, 10.44, 10.252], [6.654, 5.392, 6.364], [0.989, 3.654, 11.835], [2.608, 8.566, 10.802], [1.204, 1.643, 8.86], [0.415, 0.231, 12.813], [8.007, 6.878, 13.292], [5.036, 1.761, 12.233], [9.075, 4.718, 12.047], [7.882, 5.614, 7.369], [3.874, 9.891, 6.393], [2.011, 6.292, 8.858], [0.022, 6.863, 12.654], [6.404, 6.062, 10.114], [5.508, 2.968, 6.226], [2.372, 5.829, 12.391], [10.183, 0.298, 5.759], [0.75, 9.684, 6.322], [4.953, 0.424, 5.691], [7.559, 7.138, 9.662], [9.308, 1.839, 7.707], [2.237, 4.589, 11.357], [10.126, 0.12, 10.257], [3.571, 3.704, 11.444], [0.666, 5.363, 5.25], [6.073, 1.426, 6.373], [3.725, 6.947, 6.556], [9.153, 5.271, 6.524], [5.13, 4.514, 8.364], [2.046, 4.957, 9.765], [9.927, 3.493, 11.376], [10.303, 4.247, 6.066], [4.221, 5.457, 6.098], [9.914, 3.446, 9.764], [0.957, 0.086, 9.316], [8.866, 6.007, 15.601], [6.314, 4.593, 9.464], [3.804, 10.355, 7.958], [9.308, 2.117, 11.951], [2.442, 7.147, 5.62], [4.506, 8.368, 6.318], [0.769, 9.697, 7.956], [0.193, 8.203, 5.856], [8.192, 7.327, 14.89], [6.828, 7.74, 15.712], [7.91, 7.113, 8.02], [4.909, 0.551, 8.907], [2.152, 8.448, 12.348], [7.689, 4.542, 8.59], [4.231, 1.909, 9.583], [3.37, 6.848, 8.152], [4.221, 8.274, 10.828], [8.818, 6.915, 10.657], [9.747, 0.49, 11.824], [0.923, 6.48, 23.311], [0.914, 2.478, 21.743], [0.923, 5.003, 21.927], [4.421, 1.226, 23.324], [9.222, 1.198, 19.587], [3.414, 7.306, 18.534], [2.672, 5.329, 23.743], [0.738, 1.112, 19.769], [5.091, 6.413, 18.099], [0.487, 4.77, 17.359], [6.17, 3.889, 22.217], [6.173, 0.078, 23.75], [0.919, 1.223, 23.323], [7.919, 10.256, 21.929], [4.662, 3.206, 17.814], [0.945, 2.574, 18.674], [2.427, 8.788, 19.57], [9.637, 9.149, 20.145], [7.994, 2.818, 19.611], [2.813, 10.294, 17.79], [7.921, 6.479, 23.314], [4.417, 7.727, 21.736], [0.921, 10.258, 21.922], [4.361, 2.409, 19.65], [2.67, 2.52, 23.698], [7.916, 2.479, 21.738], [0.828, 3.574, 15.298], [9.951, 9.702, 16.502], [6.173, 7.769, 23.691], [7.92, 1.228, 23.322], [4.422, 10.254, 21.935], [2.671, 3.888, 22.222], [9.706, 3.734, 20.206], [10.268, 7.783, 17.625], [8.022, 9.541, 17.634], [10.066, 6.064, 19.507], [6.17, 9.141, 22.219], [9.67, 9.144, 22.208], [6.393, 8.141, 17.638], [9.335, 6.0, 17.56], [6.14, 4.341, 15.918], [4.421, 6.474, 23.318], [2.664, 7.772, 23.689], [9.663, 2.524, 23.7], [7.916, 7.729, 21.729], [0.526, 7.812, 19.52], [2.059, 6.224, 19.434], [9.672, 5.334, 23.741], [4.42, 5.003, 21.928], [8.346, 10.167, 12.098], [9.671, 7.774, 23.679], [6.178, 4.733, 17.88], [4.417, 2.475, 21.738], [2.669, 9.14, 22.214], [6.132, 3.849, 19.912], [3.0, 0.917, 19.529], [0.783, 10.313, 18.233], [6.376, 8.864, 19.726], [0.994, 4.455, 19.371], [9.672, 0.08, 23.739], [6.171, 5.328, 23.742], [4.438, 9.035, 17.675], [7.472, 6.465, 18.108], [7.822, 10.152, 19.526], [2.666, 0.077, 23.742], [2.855, 3.702, 20.123], [7.92, 5.006, 21.926], [0.923, 7.728, 21.725], [6.168, 2.52, 23.693], [9.669, 3.891, 22.222], [6.112, 3.032, 13.979], [1.676, 9.329, 15.994], [1.972, 7.974, 15.787], [9.913, 0.937, 15.785], [6.868, 0.893, 13.487], [2.492, 7.275, 16.83], [8.076, 3.918, 17.91], [3.214, 1.462, 16.863], [1.855, 1.392, 14.342], [8.788, 3.093, 15.038], [3.621, 2.892, 16.734], [6.144, 9.356, 12.453], [1.75, 7.294, 14.618], [4.216, 2.988, 15.393], [7.141, 10.287, 12.679], [1.316, 4.023, 16.441], [2.58, 3.863, 16.967], [5.438, 3.493, 15.117], [6.541, 1.285, 19.463], [9.194, 8.594, 15.04], [5.966, 1.887, 13.227]]}, "structure_after_r2SCAN": {"cell_angstrom": [10.5, 10.5, 29.0], "elements": "O Si O O O Si Si Si Si O O Si O O Si O O Si O O O Si O O O O O Si Si Si O O O O O Si O Si O Si O O O Si Si O O O Si Si O O Si O Si O O O O O O Si O O Si O O O O O O Si Hf O O Hf O Hf O Hf O O Hf O Hf O O O O O Hf Hf Hf O O Hf O O O Hf O Hf O Hf O O O O Hf Hf Hf Hf O Hf O O O Hf O O O O O Hf O Hf O O O O Hf O O O O Hf O O O O O Hf O O B O O O O O Ba Ba B O O O B B O B O O B", "tags": "0001011010000111101011011110001101000101110000011001111010000110010101112222112111222211111122212211222211112211122221122121221111122111212222111111111111111111111", "positions_angstrom": [[9.705, 2.914, 5.332], [5.353, 4.503, 6.743], [2.316, 9.972, 5.857], [6.106, 3.434, 10.563], [0.91, 6.389, 7.673], [9.118, 6.282, 12.006], [5.634, 8.959, 10.937], [0.956, 6.766, 6.073], [1.547, 6.972, 13.092], [6.154, 0.969, 7.938], [7.594, 1.298, 5.77], [10.492, 2.656, 8.482], [0.578, 3.699, 7.387], [6.886, 8.45, 10.073], [4.71, 2.661, 10.89], [1.744, 7.433, 9.991], [2.2, 9.979, 10.258], [9.18, 1.547, 6.109], [5.425, 10.361, 10.207], [6.654, 5.392, 6.364], [1.027, 3.497, 11.71], [2.586, 8.501, 10.856], [1.204, 1.643, 8.86], [0.235, 0.177, 12.916], [7.843, 6.813, 12.843], [4.992, 1.64, 12.14], [9.144, 4.638, 11.988], [7.882, 5.614, 7.369], [3.874, 9.891, 6.393], [2.011, 6.292, 8.858], [0.005, 6.802, 12.641], [6.433, 6.039, 10.126], [5.508, 2.968, 6.226], [2.33, 5.718, 12.389], [10.183, 0.298, 5.759], [0.75, 9.684, 6.322], [4.953, 0.424, 5.691], [7.601, 7.102, 9.652], [9.308, 1.839, 7.707], [2.234, 4.516, 11.318], [10.147, 0.075, 10.253], [3.598, 3.677, 11.429], [0.666, 5.363, 5.25], [6.073, 1.426, 6.373], [3.725, 6.947, 6.556], [9.153, 5.271, 6.524], [5.13, 4.514, 8.364], [2.06, 4.938, 9.74], [9.944, 3.406, 11.322], [10.303, 4.247, 6.066], [4.221, 5.457, 6.098], [9.876, 3.445, 9.722], [0.971, 0.071, 9.322], [8.696, 5.844, 15.078], [6.321, 4.583, 9.462], [3.804, 10.355, 7.958], [9.268, 2.044, 11.855], [2.442, 7.147, 5.62], [4.506, 8.368, 6.318], [0.769, 9.697, 7.956], [0.193, 8.203, 5.856], [7.997, 7.182, 14.447], [6.58, 7.51, 15.182], [7.91, 7.113, 8.02], [4.909, 0.551, 8.907], [2.16, 8.336, 12.421], [7.689, 4.542, 8.59], [4.22, 1.893, 9.564], [3.37, 6.848, 8.152], [4.198, 8.218, 10.835], [8.97, 6.785, 10.459], [9.677, 0.409, 11.798], [0.822, 6.088, 22.683], [0.813, 2.086, 21.115], [0.822, 4.611, 21.299], [4.32, 0.834, 22.695], [9.132, 0.803, 19.119], [3.664, 7.2, 18.809], [2.571, 4.937, 23.115], [0.672, 0.812, 19.228], [4.971, 6.185, 17.648], [0.372, 4.405, 16.627], [6.069, 3.497, 21.589], [6.072, -0.314, 23.122], [0.818, 0.831, 22.695], [7.818, 9.864, 21.301], [4.629, 2.866, 17.27], [0.813, 2.223, 18.054], [2.367, 8.651, 19.4], [9.526, 8.697, 19.517], [7.967, 2.466, 18.968], [2.734, 9.934, 17.238], [7.82, 6.087, 22.686], [4.316, 7.334, 21.108], [0.82, 9.866, 21.294], [4.372, 1.956, 19.053], [2.568, 2.128, 23.069], [7.815, 2.087, 21.109], [0.96, 2.989, 14.733], [9.765, 9.478, 16.076], [6.072, 7.377, 23.063], [7.819, 0.835, 22.693], [4.321, 9.862, 21.306], [2.57, 3.495, 21.593], [9.644, 3.427, 19.541], [10.055, 7.5, 16.98], [7.868, 9.143, 17.165], [10.217, 5.764, 18.812], [6.069, 8.749, 21.591], [9.569, 8.752, 21.579], [6.256, 7.838, 17.1], [9.225, 5.678, 17.025], [5.829, 4.438, 15.498], [4.32, 6.082, 22.69], [2.563, 7.38, 23.06], [9.562, 2.131, 23.071], [7.815, 7.337, 21.1], [0.585, 7.602, 18.764], [2.229, 5.95, 18.926], [9.571, 4.942, 23.113], [4.319, 4.611, 21.3], [8.271, 10.088, 11.967], [9.57, 7.382, 23.05], [6.045, 4.511, 17.45], [4.316, 2.083, 21.11], [2.568, 8.748, 21.585], [6.075, 3.488, 19.358], [2.918, 0.615, 18.911], [0.708, 9.851, 17.832], [6.182, 8.551, 19.315], [1.056, 4.143, 18.66], [9.571, -0.313, 23.111], [6.07, 4.935, 23.114], [4.427, 8.808, 17.35], [7.385, 6.191, 17.617], [7.717, 9.781, 19.029], [2.565, -0.315, 23.114], [2.785, 3.316, 19.512], [7.819, 4.614, 21.298], [0.822, 7.336, 21.097], [6.067, 2.128, 23.064], [9.568, 3.499, 21.594], [6.174, 3.071, 13.656], [1.527, 9.223, 15.502], [1.813, 7.879, 15.745], [9.304, 0.764, 15.918], [6.877, 0.862, 13.395], [2.23, 7.642, 17.053], [7.936, 3.656, 17.318], [3.194, 1.129, 16.26], [2.402, 1.062, 13.646], [8.861, 2.788, 14.761], [3.584, 2.576, 16.24], [6.073, 9.319, 12.459], [1.764, 6.966, 14.707], [4.183, 2.786, 14.9], [7.107, 10.218, 12.625], [1.292, 3.589, 15.863], [2.497, 3.509, 16.532], [5.337, 3.486, 14.704], [6.434, 0.942, 18.869], [8.923, 8.502, 14.568], [5.998, 1.847, 13.068]]}, "run_times": ["melt and quench of 2 cells with the learned potential PET-MAD, 64 runs (163 atoms): 2,264 to 5,945 s each on 4 vCPUs (AMD EPYC, Intel Xeon).", "r²SCAN relaxation, 128 runs (163 atoms): 100 to 1,123 s each on 16 vCPUs (AMD EPYC, Intel Xeon).", "HSE06 single point, 4 runs (163 atoms): 363 to 443 s each on 16 vCPUs (AMD EPYC)."]}